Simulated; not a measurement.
{"defect": "Cl in place of O", "place": "8.7 Å from the electrode's outer plane at interface 1, in the amorphous SiO₂", "stack": "amorphous SiO₂ between Mo(110) electrodes with 1.8 more O per nm²", "series": ["Cl in place of O, in a stack of amorphous SiO₂ between Mo(110) electrodes with 1.8 more O per nm², by its depth", "Impurities in place of O in the middle of the oxide, in a stack of amorphous SiO₂ between Mo(110) electrodes with 1.8 more O per nm², by the element", "Cl in place of O in the middle of the oxide, for amorphous SiO₂ between electrodes, by the electrode"], "model": "The clean cell has 210 atoms and an area of 112 Å², with sides of 10.3 and 10.9 Å. It repeats the electrode and the oxide with no vacuum, so it's a shorted capacitor with two interfaces, whose outer planes of metal are 19.5 Å apart. The electrode is 5 atomic planes of bcc Mo(110). It has r²SCAN's lattice. The oxide has 2 O atoms beyond its formula for each interface. The learned potential PET-MAD melted the oxide and cooled it over 19 ps to its bulk's density, with springs that kept the electrode whole, the silica fully bonded and the layers from mixing. r²SCAN took the lowest of 2 such stacks, tried 14 local disturbances on it (none of the last round lowered it by over 0.06 eV), and relaxed its atoms and period. It is one model, and a real interface has many structures. A barrier comes from a straight line through the oxide's inner potentials, extended towards the metal, though in a glass they can bend. ", "method": "Plane-wave PAW DFT, with waves that fade out about a cutoff of 510 eV and end at 561, a shifted 2×2×1 k-mesh and 0.2 eV of Gaussian smearing, extrapolated to none. The meta-GGA r²SCAN and the screened hybrid HSE06 each relaxed all the atoms, and the meta-GGA LAK is a single point on r²SCAN's structures. Each functional's last run had a search for lower electronic states, and a free spin unless a note says otherwise. A hybrid gives the oxide the widest gap of these, and is the least suited to the metal. The learned potential PET-MAD relaxed 14 starts at this site. r²SCAN relaxed 3 of the resulting forms, and then the lowest with its ions moved as for a higher and a lower charge. HSE06 began from r²SCAN's lowest, from any near rival of another charge, and with those moves if a level lay near the Fermi level. Before r²SCAN's lowest form was chosen, another learned potential relaxed 64 distortions of the best so far, and r²SCAN relaxed 3 of the new forms that it gave. The lattice is the clean stack's. Every formation energy includes r²SCAN's step to a 4×4×1 mesh, which is −0.02 eV. The oxide's band edges are its bulk's in the same functional, lined up by the potential at its inner atoms. A glass's lie in the tails of its bands. The cell is neutral, so any charge on the defect comes from the electrodes, whose Fermi level sets it. Every value is for this cell's 8.9 × 10¹³ defects per cm², with no correction to a lone defect. Inside the oxide that density favours smaller charges, lowers a positive defect's levels and raises a negative one's. No value has vibrations or temperature.", "known_errors": "Against 10 measured barriers for electrons, in stacks with stoichiometric interfaces, HSE06 was 1.34 eV off on average (42% of their size), mostly too low. That failed our check, as it did no better between like cases than predicting no change. Against 8 measured barriers for electrons, in stacks with oxidised interfaces, HSE06 was 0.80 eV off on average (25% of their size), mostly too low. That failed our check, as it did no better between like cases than predicting no change. A defect's shift of the barrier had the measured sign in 9 of 9 cases in HSE06, as a median over sites, though 7 of those medians were under 0.1 eV. No formation energy or size of a shift was checked. Where this model's barriers differ from a real gate's, a defect inside the oxide can take another charge there, and its energy differs by about its charge times that. In r²SCAN, doubling the cell's area (at one k-point) lowered the formation energies of charged defects inside the oxide by 0.07 to 0.21 eV in HfO₂ (four cases, averaging 3.5% of their mean size) and by 0.4 to 0.5 eV in SiO₂ (three, 23%). It moved two in amorphous Al₂O₃ by −0.1 and +0.7 eV, the second of which had rebuilt the small cell's glass, and two at an interface by up to 0.06 eV. A harder search, from other random starts, agreed within 0.02 eV in 22 of 23 sampled cases, and lowered one O vacancy in a glass by 1.4 eV (23%). Both used only PET-MAD. Further starts from another learned potential lowered 5 of 50 cases by over 0.1 eV, by a median of 0.4 eV (19%) and up to 4.8, and the method says whether this case had those. No search annealed, so a lower form can still be missed, above all in a glass.", "notes": ["In r²SCAN the bonding also changed over 5 Å from the defect (Mo7–O154, Mo11–O122 and Mo2–O186), which is particular to this model, and the bands' shifts include that dipole.", "In HSE06 charge 0 is only 0.03 eV higher.", "In LAK charge +1 is only 0.26 eV higher, and may well be the lower for a lone defect.", "In r²SCAN charge +1 is only 0.10 eV higher, and may well be the lower for a lone defect.", "By a continuum model that is good to about a factor of two, with a charge of +1 its periodic copies raise the formation energy by roughly 0.3 eV, against a lone defect's between the same electrodes."], "conventions": "A formation energy exchanges atoms with Cl₂ molecules and O₂ molecules. Edges and peaks count from the Fermi level, and the near atoms' places from the defect, with z rising through the oxide from interface 1 to 2. The barrier runs from the Fermi level to the oxide's conduction edge, and HSE06's is for its own relaxed stack. The bands' shift fades towards a far electrode because the two are shorted. A peak is one in the density of Kohn–Sham states on the oxide's atoms near the defect, between −5 and +2.8 eV, and isn't a charge transition level. An orbital of both spins that lay wholly on those atoms would count as two states. The defect's charge state counts from the clean site, and is inferred from the count of electrons, the spin and the electrode's gain of Bader electrons, where those agree. Other charge states are given if they were found within 0.7 eV in r²SCAN, or 0.35 in HSE06. The electrode's gain is a tenth to four fifths of the charge, since the oxide's polarisation offsets part of it, and its outer layer can take part.", "the_site_in_the_clean_stack_in_r²SCAN": [{"atom": "O148", "bonds_angstrom": ["Si 1.60", "Si 1.61"], "bader_charge": -1.68}], "inferred_charge_state": {"HSE06": "+1", "LAK": "0", "r²SCAN": "0"}, "other_charge_states_found_eV_higher": {"HSE06": {"0": 0.03}, "LAK": {"+1": 0.26}, "r²SCAN": {"+1": 0.1}}, "electron_barrier_of_the_clean_interface_eV": {"HSE06": 2.97, "LAK": 2.46, "r²SCAN": 2.7}, "agreement_of_the_functionals": {"formation_energy": "the same sign in all, with a spread of 0.42 eV, or 8% of its mean size"}, "relaxed_structure": {"HSE06": {"bonds_angstrom": {"Cl211": {"Si140": 2.16, "Si151": 2.2}}, "largest_move_of_a_host_atom_angstrom": {"within 5 Å": 0.35, "beyond": 0.29}, "near_atoms_angstrom": {"Cl211": [0.0, 0.0, 0.0], "Si140": [1.51, -0.75, 1.35], "Si151": [-0.42, 2.16, 0.14], "O205": [2.7, -0.59, 0.3], "O196": [0.94, -2.22, 1.45], "O147": [-1.4, 2.19, -1.1], "O100": [-1.03, 2.12, 1.63], "O97": [0.85, 3.04, -0.27], "O126": [1.69, 0.07, 2.7], "O198": [-2.2, -0.14, 2.66], "O120": [-2.48, 0.28, -2.43], "Si171": [-2.83, 1.52, -1.5], "O99": [-3.43, 1.05, -0.07], "Si84": [-2.15, 1.49, 2.72], "O194": [2.37, 2.3, -2.3], "Si109": [1.48, 3.54, -1.75], "Si89": [0.98, -3.82, 1.77]}}, "r²SCAN": {"bonds_angstrom": {"Cl211": {"Si140": 2.02}}, "new_bonds_between_host_atoms_angstrom": {"Mo7–O154": 2.25, "Mo11–O122": 2.44}, "broken_bonds_angstrom": {"Mo2–O186": 2.67}, "largest_move_of_a_host_atom_angstrom": {"within 5 Å": 1.06, "beyond": 0.63}}}, "other_minima_without_the_electronic_search": {"r²SCAN": [{"eV_higher": 0.09, "bonded_to": "one Si", "spin_in_the_oxide_muB": 1.0}, {"eV_higher": 0.15, "bonded_to": "two Si"}, {"eV_higher": 0.41, "bonded_to": "one Si"}]}, "electrons": {"HSE06": {"oxide_edges_nearest_the_defect_in_the_clean_stack_eV": {"valence": -4.58, "conduction": 2.89}, "those_edges_as_the_layer_of_defects_shifts_them_eV": {"valence": -5.77, "conduction": 1.7}, "peaks_that_it_adds_in_that_gap": "none found", "bader_electrons_gained_by_the_electrode": 0.36, "bader_charges": {"Cl211": -0.76, "Si140": 3.28, "Si151": 3.27}, "their_changes_from_the_clean_stack": {"Si140": -0.07, "Si151": -0.07}, "spin_on_the_near_atoms_muB": 0.0, "shift_of_the_oxide's_bands_eV_by_distance_from_that_interface": {"4 Å": -0.36, "7 Å": -0.99, "11 Å": -1.22, "14 Å": -0.74, "16 Å": -0.31}}, "LAK": {"oxide_edges_nearest_the_defect_in_the_clean_stack_eV": {"valence": -3.82, "conduction": 2.4}, "those_edges_as_the_layer_of_defects_shifts_them_eV": {"valence": -3.88, "conduction": 2.34}, "peaks_that_it_adds_in_that_gap": [{"eV": -1.24, "state": "filled", "states_on_the_near_atoms": 0.9, "mostly_on": ["Si151", "O100", "O97"]}, {"eV": 1.64, "state": "empty", "states_on_the_near_atoms": 0.8, "mostly_on": ["Si151", "O100", "O97"]}], "bader_electrons_gained_by_the_electrode": -0.04, "bader_charges": {"Cl211": -0.79, "Si140": 3.33}, "their_changes_from_the_clean_stack": {"Si140": -0.06}, "spin_on_the_near_atoms_muB": 0.9, "shift_of_the_oxide's_bands_eV_by_distance_from_that_interface": {"4 Å": -0.04, "7 Å": -0.03, "10 Å": -0.06, "14 Å": -0.04, "16 Å": 0.01}}, "r²SCAN": {"oxide_edges_nearest_the_defect_in_the_clean_stack_eV": {"valence": -3.72, "conduction": 2.64}, "those_edges_as_the_layer_of_defects_shifts_them_eV": {"valence": -3.78, "conduction": 2.59}, "peaks_that_it_adds_in_that_gap": [{"eV": -1.08, "state": "filled", "states_on_the_near_atoms": 0.9, "mostly_on": ["Si151", "O100", "O97"]}, {"eV": 1.55, "state": "empty", "states_on_the_near_atoms": 0.8, "mostly_on": ["Si151", "O100", "O97"]}], "bader_electrons_gained_by_the_electrode": -0.03, "bader_charges": {"Cl211": -0.78, "Si140": 3.3}, "their_changes_from_the_clean_stack": {"Si140": -0.07}, "spin_on_the_near_atoms_muB": 0.89, "shift_of_the_oxide's_bands_eV_by_distance_from_that_interface": {"4 Å": -0.04, "7 Å": -0.03, "10 Å": -0.06, "14 Å": -0.04, "16 Å": 0.01}}}, "run_times": ["search of the defect's forms with the learned potential PET-MAD (210 atoms): 122 s on 16 vCPUs (Intel Xeon).", "relaxation with r²SCAN, 9 runs (210 atoms): 91 to 1,636 s each on 16 vCPUs (AMD EPYC, AMD EPYC 9755, Intel Xeon, Intel Xeon 6975P-C).", "single point with r²SCAN, 4 runs (210 atoms): 262 to 1,942 s each on 16 vCPUs (AMD EPYC, Intel Xeon).", "relaxations with a learned potential, and not DFT (210 atoms): 13 s on one shared H100.", "single point with r²SCAN (210 atoms): 22 s on one H100.", "relaxation with r²SCAN (210 atoms): 23 s on one H100.", "single point with HSE06, 2 runs (210 atoms): 164 to 191 s each on one H200.", "relaxation with HSE06, 5 runs (210 atoms): 28 to 62 s each on one H100.", "single point with HSE06, 2 runs (210 atoms): 157 to 215 s each on one H100.", "single point with LAK (210 atoms): 1,260 s on 16 vCPUs (AMD EPYC).", "single point with LAK, 2 runs (210 atoms): 34 to 53 s each on one H100."]}